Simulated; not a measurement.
{"formula": "Al2SiO5", "space_group": "P-1", "property": "point defect", "of": {"defect": "Al vacancy", "site": ["Al", "2i", 0.042, 0.3246, 0.296]}, "method": {"name": "r²SCAN supercell at one k-point, searched from several starting structures in PBEsol, corrected for its size, and set against HSE06's band edges, with the energies of the states that are stable or nearly so from a larger supercell of 224 atoms", "program": "VASP 6.6.1, with our DFT code for the band edges and the permittivity, and pydefect 0.10.1 for the correction", "known_error": "This sort of defect wasn't checked systematically, but donors' levels deeper than 0.1 eV were 0.4 eV from measured ones on average, and anion vacancies' 0.6 eV, and localised holes were up to 0.8 eV too deep; formation energies were 0.5 eV off for Schottky and Frenkel pairs, nearly all in halides, and a like calculation of neutral oxygen vacancies was 0.8 eV off; those tests had no larger supercell."}, "notes": ["At a charge of −1 or above, the vacancy's holes can bond the anions around it in many ways. So further starting structures brought those anions together, or moved one towards the empty site. The most promising new structures, if any, were also relaxed in r²SCAN, and count where it finds them clearly lower. A still lower one isn't ruled out.", "The remaining notes are on the crystal's structure and ground state.", "The gap in r²SCAN is typically 20 to 30% too narrow, by our tests."], "caution": "Some of these results are doubtful; see the notes after them.", "structure": {"cell": {"a": 5.572, "b": 7.126, "c": 7.851, "alpha": 74, "beta": 89.98, "gamma": 78.88}, "sites": [["Al", "2i", 0.042, 0.3246, 0.296], ["Al", "2i", 0.1405, 0.9004, 0.3864], ["Al", "2i", 0.3357, 0.1115, 0.083], ["Al", "2i", 0.4504, 0.7028, 0.6988], ["Si", "2i", 0.2065, 0.7037, 0.065], ["Si", "2i", 0.3106, 0.2912, 0.6684], ["O", "2i", 0.0344, 0.2911, 0.0533], ["O", "2i", 0.0711, 0.2823, 0.5547], ["O", "2i", 0.1392, 0.8785, 0.6307], ["O", "2i", 0.1669, 0.8914, 0.1524], ["O", "2i", 0.2558, 0.4983, 0.2309], ["O", "2i", 0.2555, 0.501, 0.7249], ["O", "2i", 0.3192, 0.1223, 0.3151], ["O", "2i", 0.3711, 0.1094, 0.8532], ["O", "2i", 0.4352, 0.7167, 0.9354], ["O", "2i", 0.4549, 0.7249, 0.4546]], "relaxed_in": "r²SCAN", "starting_structure": "a measured one from the Crystallography Open Database"}, "values": {"host_band_gap_eV": 7.7, "stable_charges": [-1, -2, -3], "further_charges_may_be_stable": true, "transition_levels": [{"charges": "-1/-2", "above_valence_band_eV": null, "below_conduction_band_eV": null}, {"charges": "-2/-3", "above_valence_band_eV": 3.75, "below_conduction_band_eV": 3.95, "kind": "hole localised at the defect"}], "formation_energy_with_fermi_level_at_valence_band_top_eV": {"-1": null, "-2": 9.61, "-3": 13.36}, "formation_energy_with_fermi_level_in_mid_gap_eV": 1.81, "growth_for_these_energies": {"favours_the_defect": "most", "chemical_potentials_from_elements_at_0_K_eV": {"Al": -6.64}, "in_equilibrium_with": ["O₂ gas at 1000 K and 1 bar", "solid SiO₂ from the Materials Project"]}, "opposite_growth": {"chemical_potentials_from_elements_at_0_K_eV": {"Al": -1.44}, "in_equilibrium_with": ["elemental Si", "solid Al₂O₃ from the Materials Project"], "adds_to_formation_energy_eV": 5.2}, "unpaired_electrons": {"-2": 1, "-3": 0}, "capture_of_a_carrier": {"charge_before": -2, "captures": "electron", "zero_phonon_line_eV": 3.95, "relaxation_energy_eV": 1.47, "mean_phonon_energy_meV": 78, "huang_rhys_factor": 18.8, "classical_barrier_to_nonradiative_capture_eV": 1.04, "emission_peak_if_radiative_eV": 2.48, "emission_width_at_300_K_eV": 0.84}}, "ground_state": {"method": "r²SCAN", "program": "our DFT code", "energy_above_hull_meV_per_atom": 0, "magnetic_order": "none"}, "notes_on_the_results": {"notes": ["Charges from +3 to −3 were calculated, in a supercell of 96 atoms whose images lie 9.6 Å apart. There, at one mean-value k-point, away from Γ, VASP relaxed 206 defect structures with PBEsol, and then, with r²SCAN, the best at each charge that the defect held. A relaxation stops, often at its first step in the second functional, once it is predicted to gain under 4 meV more in the first or 8 meV in the second, and that gain is counted. One that runs out of steps may have up to 50 meV left. The size correction (after Kumagai and Oba) uses a static permittivity of 7.7 to 8.3 by axis. Each of three sites of Al had its own search through the charges. The numbers here are for the site Al1, on which the defect costs least in r²SCAN, to within 0.1 eV, in mid-gap. Of the four sites that Al has, only three were calculated.", "Aligned by the mean electrostatic potential, HSE06's valence-band top lies 0.93 eV below r²SCAN's, and its conduction-band bottom 0.14 eV above r²SCAN's, whose gap is 6.63 eV with the supercell's settings. Unless it is said below, a deep level stays put while those edges move, so its depth changes by that edge's shift.", "With r²SCAN, VASP also relaxed the states that are stable or nearly so in a larger supercell, of 224 atoms whose images lie 13.2 Å apart, and corrected them likewise. That changed their energies by −0.03 eV at −2 with the hole trapped and −0.01 eV at −3. The results include those changes, while the structures, the relaxation that follows a capture and any other state's energy are the first cell's. Counting from the valence-band top, the first cell alone gave (0/−1) not settled; (−1/−2) not settled; (−2/−3) at 3.72 eV.", "The level (−1/−2) isn't given: a further hole may well be held like the one before it, but this method can't show how deeply. At the level (−2/−3) the hole is localised on a single O (one with 3 Al neighbours). Its energy is taken from the orbital that it empties, in the distorted cell with that orbital filled, since r²SCAN would spread it out, and moves with the valence-band top from r²SCAN to HSE06. It isn't known whether the defect can turn positive.", "At a charge of −3, its 6 nearest O (at first 1.85 to 1.99 Å away) move about 0.2 Å outwards. At a charge of −2 the defect has the localised hole. 83% of its orbital is on one O. The O's 3 bonds to Al, of 1.79 to 1.84 Å, lengthen by between 0.10 and 0.16 Å.", "At a charge of −2 the defect can capture an electron from the conduction-band bottom, which frees 3.95 eV. The atoms then move, by 1.5 amu^½ Å in mass-weighted distance, and give 1.47 eV to phonons, so the emission peaks at 2.48 eV. Of that relaxation, 0.43 eV is the correction for the cell's size, mostly for the ions' polarisation beyond it. The motion and its forces are only those within the cell. By the forces that set off that motion, the phonons' mean energy is 78 meV, and so the Huang–Rhys factor is 19. That makes the band 0.80 eV wide at half its height in the cold, and 0.84 eV at 300 K. The two states' parabolas cross 1.0 eV up, which is the classical barrier to capture without light. Any error in HSE06's gap passes into these energies. Stiff modes rule the phonons' mean energy, so the Huang–Rhys factor is a lower bound. In our tests in GaN, this method's emission peaks were 0.15 to 0.9 eV too low.", "The levels on the other sites are only for information, and are from r²SCAN's energies in the first supercell, counted from HSE06's valence-band top. On Al4 it costs 0.17 eV more in mid-gap, and has (+1/−2) unsettled at 1.25 eV; (−2/−3) at 3.33 eV. On Al3 it costs 0.29 eV more in mid-gap, and has (+2/+1) at 0.49 eV; (+1/0) at 0.94 eV; (0/−1) at 1.48 eV; (−1/−2) at 2.19 eV; (−2/−3) at 3.02 eV, though not all of that is settled. Another site is within 0.1 eV of the cheapest somewhere in the gap, and its deepest level may differ from the reported site's by over 0.25 eV, so the real crystal may have both sites' levels. So a lower state on another site may have been missed.", "These further numbers aren't settled. States at a charge of +2, +1, 0 and −1 aren't counted, since this method can't put a further, loosely held hole on the same footing as the trapped first one. If they are counted, then by r²SCAN's own states, at +3, +2, +1, 0, −1, −2 and −3, without the trapped one, (+2/+1) lies 0.14 eV above the valence-band top, (+1/0) lies 0.88 eV above the valence-band top, (0/−1) lies 1.45 eV above the valence-band top and (−1/−2) lies 2.23 eV above the valence-band top.", "By this method a hole also traps itself in the perfect crystal, by 0.80 eV, so no more than the rest of its depth binds it to the defect. Whether a charge more positive than −1 is stable isn't known, since that turns on an energy that this method can't give.", "These numbers aren't settled, and are only for information. With the Fermi level at the valence-band top, the formation energy came out at 9.11 eV or less at a charge of 0 and 9.36 eV or less at −1. A bound isn't a run's energy, but that of the next charge with a weakly bound carrier added.", "O₂ is taken as no richer than at 1000 K and 1 bar, and all else is at 0 K. With the Fermi level less than 3.24 eV below the conduction-band bottom its energy is below zero, so it would form until it had pushed the Fermi level back.", "The size correction reaches 2.9 eV in the first supercell, so the energy at a charge of −3 is less sure. An element's sites are numbered in the order in which the structure lists them. HSE06 often makes so wide a gap too narrow, by a few tenths of an eV or, in the widest, by over 2 eV, so levels may lie further from one edge or both than is given, and one just inside the true gap may be missed. The edges' error also passes into the formation energies of charged states, and of those with a shallow or localised carrier."]}, "run_times": {"this_property": ["Our DFT code, r²SCAN single point (32 atoms, 36 k-points): 6 s on 16 vCPUs (AMD EPYC).", "Our DFT code, HSE06 single point with band energies (32 atoms, 24 k-points, bands at 5 k-points): 2.2 min on 16 vCPUs (AMD EPYC).", "Our DFT code, r²SCAN single point with band energies (32 atoms, 72 k-points, bands at 4 k-points): 13 s on 16 vCPUs (AMD EPYC).", "Our DFT code, r²SCAN DFPT Γ-point phonons, permittivity and Born charges with their ground state (32 atoms, 36 k-points, further k-points of its own for the field's response): 88 s on 16 vCPUs (AMD EPYC).", "pydefect, finite-size charge corrections, 243 runs: 2 to 4 s each on 4 vCPUs, summing to 9.2 min.", "Its runs, timed or not, include those on the perfect crystal, and any on an element, but not those behind its hull of competing phases."]}}